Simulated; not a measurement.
{"formula": "V6PdGa", "space_group": "Pm-3", "property": "relaxed structure and formation energy", "method": {"name": "r²SCAN", "program": "dft", "known_error": "On magnetic metals in our tests, it missed measured formation enthalpies by 0.08 eV per atom and volumes by 2% on average. Its competing phases and elements may have used one too. Put on one zero, their energies agreed within 0.13 meV per atom in nine of ten, but about one magnetic run in fifty ended in another state."}, "notes": ["A learned potential took the relaxation's first steps, and DFT finished it. No distortion of lower symmetry was looked for, except any that an order of spins or orbitals brings, so the crystal may be unstable against one.", "The hull is built from a list of measured and predicted phases of these elements, in the same method. Most of those were relaxed by a learned potential and then loosely by DFT, which in a few left the potential's cell as it was.", "In our tests the cohesive energies of 22 transition metals missed by 0.4 eV per atom on average, and a compound carries its elements' errors in proportion.", "The states at the Fermi level are averaged over about 0.1 eV.", "The formation energy is relative to bcc V, fcc Pd (ferromagnetic in r²SCAN, unlike the real metal; the moments lower that metal by about 10 meV per Pd atom) and α-Ga.", "Our list of phases has no other structure of this formula, so none was compared.", "r²SCAN can give a metal moments that are too large, or that the real one lacks, and can choose the wrong order."], "caution": "Some of these results are doubtful; see the notes after them.", "values": {"formation_energy_eV_per_atom": -0.2, "energy_above_hull_meV_per_atom": 21, "cohesive_energy_eV_per_atom": 4.57, "band_gap_eV": 0.0, "states_at_fermi_level_per_eV_per_atom": 1.02, "unenhanced_sommerfeld_coefficient_mJ_per_K2_per_mol_of_atoms": 2.41, "density_g_per_cm3": 7.26, "volume_Å3_per_atom": 13.77, "magnetic_order": "antiferromagnetic", "kind_of_order_is_decided_in_this_method": true, "net_moment_μB_per_formula_unit": 0.0, "dimensions_of_bonding": 3, "is_polar": false, "nearest_neighbours_Å": {"V–V": 2.39, "V–Ga": 2.68, "V–Pd": 2.68}, "neighbours": {"V": "10 V (1 at 2.39, 1 at 2.40 and 8 at 2.94 Å), 2 Pd at 2.68 Å and 2 Ga at 2.68 Å", "Pd": "12 V at 2.68 Å [icosahedron]", "Ga": "12 V at 2.68 Å [icosahedron]"}, "lowest_mixture_of_other_formulas": [{"formula": "V5Pd", "space_group": "C2/m", "share_of_atoms": 0.519, "formation_energy_eV_per_atom": -0.126, "structure_is_by_analogy": true}, {"formula": "V3Ga", "space_group": "Fm-3m", "share_of_atoms": 0.423, "formation_energy_eV_per_atom": -0.278, "structure_is_from": "our own calculations"}, {"formula": "Pd2Ga", "space_group": "Pnma", "share_of_atoms": 0.058, "formation_energy_eV_per_atom": -0.645, "structure_is_from": "the Materials Project"}], "energy_above_that_mixture_meV_per_atom": 21}, "structure": {"cell": {"a": 4.794}, "sites": [["V", "6f", 0.2494, 0, 0.5], ["Pd", "1a", 0, 0, 0], ["Ga", "1b", 0.5, 0.5, 0.5]], "relaxed_in": "r²SCAN", "before_relaxation": {"source": "a calculated one, made by putting other elements into a structure from the Materials Project or the Crystallography Open Database and relaxing it with the learned potential PET-OMat", "space_group": "Pm-3", "cell": {"a": 4.794}, "sites": [["V", "6f", 0.2501, 0, 0.5], ["Pd", "1a", 0, 0, 0], ["Ga", "1b", 0.5, 0.5, 0.5]]}}, "notes_on_the_results": {"notes": ["The relaxed crystal is itself among the listed phases, one from OQMD.", "In its magnetic order, a distortion strains the crystal by up to 0.6% and shifts atoms by up to 0.01 Å, which is averaged out in the structure that is given."]}, "run_times": {"relaxation_and_ground_state": ["The learned potential PET-OMat, first guess at the structure, which DFT may not use (8 atoms): 6 s on 4 vCPUs (AMD EPYC).", "r²SCAN single point, 12 runs (8 atoms): from 7 s (432 k-points, light settings) to 45 s (432 k-points, spin-polarised, light settings) on 4 vCPUs (AMD EPYC), summing to 4.5 min.", "r²SCAN single point, 7 runs (spin-polarised): from 21 s (8 atoms, 432 k-points, light settings) to 41 s (16 atoms, 216 k-points, light settings) on 16 vCPUs (AMD EPYC), summing to 3.2 min.", "r²SCAN relaxation, 3 runs (8 atoms, 432 k-points, spin-polarised): from 10 s to 24 s (both of those: 5 steps) on 16 vCPUs (AMD EPYC), summing to 46 s.", "r²SCAN single point with band energies (8 atoms, 864 k-points, bands at 342 k-points, spin-polarised): 50 s on 16 vCPUs (AMD EPYC).", "Together these used 95 vCPU-minutes."]}}